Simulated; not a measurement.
{"formula": "Sc5RuAu4", "space_group": "P4/mmm", "property": "plasma frequency and Fermi velocity", "method": {"name": "r²SCAN", "program": "The DFT code and BoltzTraP2 26.3.1", "known_error": "In our tests on 28 metals, its plasma frequencies missed the measured ones by 13% in the median and were mostly too high, most of all in the magnets Fe and FeSn, at 1.7 and 2.6 times the measured."}, "notes": ["BoltzTraP2 interpolated the bands from 304 irreducible k-points. The sums over the Fermi surface are at 300 K, without spin–orbit coupling. The plasma frequency is Drude's, unscreened. All electrons are taken to have one mean free path λ, which isn't calculated. Correlations that make electrons heavier are left out."], "values": {"plasma_frequency_eV": 5.03, "rms_fermi_velocity_1e5_m_per_s": 5.47, "resistivity_times_mean_free_path_1e-16_ohm_m2": 11.5, "lowest_plasma_frequency_eV": 4.96, "highest_plasma_frequency_eV": 5.18, "resistivity_times_mean_free_path_along_best_axis_1e-16_ohm_m2": 11.5, "resistivity_times_mean_free_path_along_worst_axis_1e-16_ohm_m2": 11.5}, "structure": {"cell": {"a": 3.318, "c": 17}, "sites": [["Sc", "1a", 0, 0, 0], ["Sc", "2g", 0, 0, 0.2051], ["Sc", "2g", 0, 0, 0.4108], ["Ru", "1d", 0.5, 0.5, 0.5], ["Au", "2h", 0.5, 0.5, 0.1012], ["Au", "2h", 0.5, 0.5, 0.3066]], "relaxed_in": "r²SCAN", "starting_structure": "a calculated one from the Alexandria database"}, "ground_state": {"method": "r²SCAN", "program": "dft", "energy_above_hull_meV_per_atom": 9, "magnetic_order": "none"}, "notes_on_the_results": {"notes": ["The plasma frequency is 4.96 eV in the ab plane and 5.18 along c, with a root mean square of 5.03. On their own k-mesh, these sums have 0.61 states per eV and atom at the Fermi level."]}, "run_times": {"this_property": ["r²SCAN single point with band energies (10 atoms, 288 k-points, bands at 56 k-points): 18 s on 4 vCPUs (AMD EPYC).", "r²SCAN single point with band energies, 4 runs (10 atoms, 288 k-points): from 10 s (bands at 128 k-points) to 21 s (bands at 320 k-points) on 16 vCPUs (AMD EPYC), summing to 68 s.", "BoltzTraP2, band interpolation and Boltzmann transport, 3 runs (10 atoms, 8 bands): from 8 s (56 irreducible k-points) to 10 s (304 irreducible k-points) on 4 vCPUs (AMD EPYC), summing to 27 s.", "Together these used 21 vCPU-minutes."]}}